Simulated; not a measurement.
{"formula": "CaNiC2", "space_group": "Amm2", "property": "Bader charges", "method": {"name": "r²SCAN, with Bader's analysis of the density", "program": "our DFT code", "known_error": "In our tests on over 100 crystals, our DFT code's and VASP's mean charges of an element differed by 0.01 e in the median, and by about 0.3 e at most, in perchlorates, where our DFT code's match a calculation with all the electrons."}, "notes": ["A Bader charge is not an oxidation state: in a salt it's usually smaller, and in an alloy it also counts how the atoms share the space.", "Our own script averages the atoms' charges, and gives any maximum of the density on a bond between two like atoms of a non-metal or metalloid to those atoms.", "Electrons between the atoms, as in an electride, count as an atom's unless the density has a maximum there."], "caution": "The crystal's structure or ground state is in some doubt; see the notes after the results.", "values": {"mean_charges_e": {"Ca": 1.46, "Ni": 0.2, "C": -0.83}, "mean_basin_volumes_Å3": {"Ca": 12.1, "Ni": 13.7, "C": 12.0}}, "structure": {"cell": {"a": 3.673, "b": 4.517, "c": 6.001}, "sites": [["Ca", "2a", 0, 0, 0], ["Ni", "2b", 0.5, 0, 0.3803], ["C", "4e", 0.5, 0.147, 0.6899]], "relaxed_in": "r²SCAN", "starting_structure": "a calculated one from the Open Quantum Materials Database"}, "ground_state": {"method": "r²SCAN", "program": "our DFT code", "energy_above_hull_meV_per_atom": 14, "magnetic_order": "none"}, "notes_on_the_results": {"notes": ["The remaining notes are on the crystal's structure and ground state.", "The crystal lies 14 meV per atom above another structure of this formula, one from our own calculations in space group Cc.", "The ground state's bands, in r²SCAN, touch or overlap only slightly, and that functional can close a real gap."]}, "run_times": {"this_property": ["Our DFT code, r²SCAN single point with Bader charges (4 atoms, 4,050 k-points): 40 s on 4 vCPUs (AMD EPYC)."]}}